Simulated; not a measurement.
{"formula": "Sc3PdGa2AlGe2", "space_group": "Amm2", "property": "plasma frequency and Fermi velocity", "method": {"name": "r²SCAN", "program": "The DFT code and BoltzTraP2 26.3.1", "known_error": "In our tests on 28 metals, its plasma frequencies missed the measured ones by 13% in the median and were mostly too high, most of all in the magnets Fe and FeSn, at 1.7 and 2.6 times the measured."}, "notes": ["BoltzTraP2 interpolated the bands from 225 irreducible k-points. The sums over the Fermi surface are at 300 K, without spin–orbit coupling. The plasma frequency is Drude's, unscreened. All electrons are taken to have one mean free path λ, which isn't calculated. Correlations that make electrons heavier are left out."], "structure": {"cell": {"a": 4.062, "b": 11.708, "c": 6.589}, "sites": [["Sc", "2a", 0, 0, 0], ["Sc", "4d", 0, 0.2097, 0.3768], ["Pd", "2a", 0, 0, 0.5796], ["Ga", "4e", 0.5, 0.1242, 0.6975], ["Al", "2b", 0.5, 0, 0.3467], ["Ge", "4e", 0.5, 0.1629, 0.0838]], "relaxed_in": "r²SCAN", "starting_structure": "a calculated one from the Open Quantum Materials Database"}, "values": {"plasma_frequency_eV": 3.04, "rms_fermi_velocity_1e5_m_per_s": 4.11, "resistivity_times_mean_free_path_1e-16_ohm_m2": 22.8, "lowest_plasma_frequency_eV": 2.61, "highest_plasma_frequency_eV": 3.57, "resistivity_times_mean_free_path_along_best_axis_1e-16_ohm_m2": 16.9, "resistivity_times_mean_free_path_along_worst_axis_1e-16_ohm_m2": 28.3}, "ground_state": {"method": "r²SCAN", "program": "dft", "energy_above_hull_meV_per_atom": 15, "magnetic_order": "none"}, "notes_on_the_results": {"notes": ["The plasma frequency is 3.57 eV along b, 2.87 along c and 2.61 along a, with a root mean square of 3.04. On their own k-mesh, these sums have 0.36 states per eV and atom at the Fermi level.", "The resistivity times λ is 16.9 × 10⁻¹⁶ Ω m² along b, 26.8 along c and 28.3 along a, with a harmonic mean of 22.8."]}, "run_times": {"this_property": ["r²SCAN single point with band energies (9 atoms, 288 k-points, bands at 92 k-points): 29 s on 4 vCPUs (AMD EPYC).", "r²SCAN single point with band energies, 2 runs (9 atoms, 288 k-points): 15 s (bands at 225 k-points) and 18 s (bands at 320 k-points) on 16 vCPUs (AMD EPYC).", "BoltzTraP2, band interpolation and Boltzmann transport, 2 runs (9 atoms, 5 bands): 3 s (92 irreducible k-points) and 4 s (225 irreducible k-points) on 4 vCPUs (AMD EPYC).", "Together these used 11 vCPU-minutes."]}}